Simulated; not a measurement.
{"material": "amorphous SiO₂/largely crystalline HfO₂ with an oxide layer of 75% Lu and 25% P", "family": "dipole layers between amorphous silica and largely crystalline hafnia", "design": {"dopant": "Lu", "codopant": "P", "share": 25}, "added_cations_1e14_per_cm2": {"Lu": 5.44, "P": 1.81}, "method": "Learned potentials made this structure. NEP89 quenched the two films, and PET-MAD relaxed them, and then, with every mass set to 25 u, melted the middle of the stack at 5000 K, held it at 3200 K for 4.5 ps, cooled it to 1400 K in 9 ps and then to 100 K, and relaxed it. r²SCAN at 500 eV (PAW, Γ point, dipole correction) then relaxed it for up to 12 steps, towards 0.12 eV/Å. Atoms tagged 0 stayed where the potentials put them, and those tagged 2 moved as one body. The undoped stacks' and crystalline oxides' values were calculated beforehand in the DFT code, with the same PAW files. A threshold shift is the vacuum step of a blank, which is the same stack with a layer of HfO₂, less this stack's. In trials with P alone, no chain of bonds joined the silica to the hafnia in 3 of 16 cells. The shift of such a cell is that of two separate faces with the oxide between them, and not of a bonded gate stack.", "check_against_measurements": "This method missed its check: for six elements, differences between mean shifts were 0.32 V off, where 0.25 was allowed and predicting no change gives 0.44. That supports a large change's direction, and not its size. The other quantities are unchecked. No measured shift was compared for Lu. No measured shift was compared for P.", "limits": "There is no silicon channel, gate metal or fixed charge, and the layer was put at the interface by hand. The potentials have no explicit long-range electrostatics. PET-MAD's energies favour large dipoles more than r²SCAN's do, so it probably exaggerates differences between layers. The slab's free faces can set its gap. The melt's height is fixed by an assumed volume for each oxide, which the added thickness mostly repeats.", "note": "This is one small glass. Its step scatters from glass to glass by 0.6 to 1.2 V, depending on the layer, so only the mean of many is a prediction. A state's shares are as the DFT code divides it among the atoms, and another division would give other shares.", "zero_of_the_shifts": "The blank only adds HfO₂ to HfO₂, which should shift nothing, yet its vacuum step lies 0.26 ± 0.05 V from that of the stack with no layer, for an unknown cause. So the zero of these shifts is unsure by about that much, and those from the blank were mostly more negative than the measured ones.", "threshold_shift_of_all_cells_V": {"mean": -0.301, "standard_error": 0.088, "cells": 125, "mean_from_the_stack_with_no_layer": -0.046}, "r2SCAN": {"vacuum_step_hafnia_less_silica_eV": 0.622, "slab_gap_eV": 3.231, "highest_filled_state_shares": {"Si": 0.0, "O": 0.96, "Hf": 0.04, "P": 0.0, "Lu": 0.0}, "lowest_empty_state_shares": {"Si": 0.17, "O": 0.65, "Hf": 0.07, "P": 0.0, "Lu": 0.1}, "threshold_shift_V": -2.316, "largest_force_left_eV_per_angstrom": 0.086, "dopants": {"Lu": {"effective_coordination_number": 4.67, "oxygen_bond_angstrom": 2.174, "share_of_its_oxygens_on_Si": 0.54, "share_of_its_oxygens_on_Hf": 0.46}, "P": {"effective_coordination_number": 3.93, "oxygen_bond_angstrom": 1.538, "share_of_its_oxygens_on_Si": 0.12, "share_of_its_oxygens_on_Hf": 0.62}}, "Si_O_Si_bridges": 40, "oxygens_on_one_Si": 16, "O_O_bonds": 0}, "structure_from_the_learned_potentials": {"cell_angstrom": [10.5, 10.5, 30.0], "elements": "Si O O O O O Si O O O O O Si Si O Si O O O Si O O O Si O Si Si Si O O Si Si O Si Si Si O O O Si Si O Si O O Si O O O O O Si O Si O O O O Si O Si O Si O O O O O O O O O O O O O O O Hf Hf O O O O O Hf Hf Hf Hf O O O O O O O Hf O Hf Hf O Hf O Hf Hf O O O O O Hf O O O O O O Hf O O O Hf O O Hf Hf O Hf O O Hf O Hf Hf O Hf O O O O O O Hf Hf O P O O Lu O Lu O Lu O P Lu O O O O O O Lu Lu O O", "tags": "1101111100111111100001001000011101100010000010000010101010100010111001111112221212212121112122112122222122211121121221121211111222122122111222111111111111111111111111", "positions_angstrom": [[0.079, 0.569, 11.482], [5.482, 3.679, 11.294], [5.498, 1.942, 8.06], [8.43, 6.152, 13.965], [7.344, 5.328, 11.757], [4.072, 9.665, 10.933], [2.471, 5.625, 9.779], [1.952, 2.078, 17.07], [8.62, 5.064, 6.96], [3.021, 6.167, 8.266], [3.73, 2.394, 12.608], [9.859, 6.294, 11.514], [5.538, 9.061, 11.122], [7.839, 10.262, 12.881], [5.029, 5.505, 13.17], [10.12, 6.216, 9.891], [6.647, 3.556, 13.714], [2.45, 4.68, 6.057], [6.457, 4.384, 8.289], [3.416, 8.642, 6.521], [3.221, 0.674, 7.7], [8.665, 5.964, 9.253], [1.993, 8.897, 7.317], [6.089, 3.212, 7.238], [2.964, 3.497, 19.236], [8.752, 9.887, 7.582], [2.376, 6.126, 6.751], [6.188, 8.374, 8.072], [5.011, 3.895, 6.234], [3.873, 1.805, 10.177], [6.158, 4.527, 12.515], [4.013, 3.077, 11.151], [9.232, 0.253, 6.283], [8.75, 5.576, 12.518], [0.716, 3.245, 17.246], [0.744, 7.982, 7.844], [3.233, 3.182, 8.053], [9.786, 8.64, 7.755], [0.573, 7.46, 9.392], [7.53, 5.58, 8.076], [8.826, 3.444, 6.861], [0.48, 1.343, 7.9], [0.002, 1.269, 6.34], [3.533, 9.895, 5.491], [2.714, 6.78, 10.82], [3.462, 3.5, 6.453], [7.404, 2.807, 6.39], [4.726, 8.61, 7.454], [8.807, 0.345, 8.901], [3.287, 2.171, 5.546], [0.846, 5.073, 9.813], [3.953, 1.818, 8.602], [0.528, 9.798, 10.646], [2.821, 0.724, 6.094], [2.962, 4.239, 10.673], [9.991, 2.781, 5.934], [7.106, 0.761, 13.917], [9.069, 2.975, 8.403], [4.979, 7.057, 13.606], [6.768, 6.92, 7.654], [9.789, 1.638, 8.96], [0.836, 6.633, 6.913], [2.334, 1.784, 13.39], [7.237, 9.408, 7.408], [6.713, 10.041, 11.669], [10.39, 1.878, 10.456], [1.438, 0.843, 12.421], [3.229, 7.18, 5.84], [1.272, 0.677, 5.58], [9.512, 4.189, 12.935], [2.834, 9.269, 16.861], [6.097, 8.441, 9.695], [1.145, 7.456, 18.818], [8.918, 5.502, 20.927], [8.885, 2.137, 20.783], [10.027, 5.408, 24.46], [1.97, 5.414, 24.499], [7.538, 3.666, 22.691], [2.145, 1.695, 19.318], [0.822, 0.158, 24.08], [9.465, 8.49, 16.731], [10.064, 3.658, 22.503], [1.971, 8.907, 24.499], [8.888, 5.826, 16.408], [4.772, 5.42, 24.441], [2.456, 8.998, 18.884], [3.402, 8.913, 22.965], [9.913, 3.833, 20.379], [2.656, 5.301, 18.956], [9.01, 8.65, 20.668], [4.773, 1.919, 24.443], [9.092, 6.814, 18.71], [10.064, 7.16, 22.503], [4.813, 7.165, 22.483], [6.224, 1.566, 20.558], [6.408, 6.164, 19.564], [8.655, 5.416, 22.987], [5.131, 10.114, 16.089], [8.655, 1.916, 22.987], [0.822, 7.16, 24.082], [7.54, 7.168, 22.692], [6.063, 0.168, 24.075], [4.772, 8.917, 24.439], [3.449, 0.642, 16.546], [0.824, 3.659, 24.082], [2.284, 0.16, 22.681], [4.812, 3.663, 22.486], [3.584, 5.87, 20.635], [1.705, 8.471, 13.322], [4.029, 7.473, 18.385], [6.065, 3.667, 24.074], [1.722, 5.958, 13.464], [3.503, 8.932, 20.678], [7.212, 5.418, 24.504], [3.304, 1.518, 20.898], [2.287, 3.663, 22.684], [10.027, 8.916, 24.459], [7.565, 5.587, 18.127], [10.014, 3.125, 16.199], [1.974, 1.909, 24.499], [1.211, 10.4, 19.276], [6.065, 7.167, 24.072], [6.716, 7.78, 17.268], [0.371, 2.775, 18.835], [4.874, 8.211, 16.576], [10.492, 6.899, 17.107], [8.462, 3.963, 18.837], [3.404, 1.912, 22.967], [7.215, 1.919, 24.509], [7.536, 0.169, 22.693], [5.004, 7.287, 20.312], [7.212, 8.919, 24.505], [3.403, 5.415, 22.967], [4.886, 0.237, 20.434], [2.284, 7.163, 22.68], [8.654, 8.918, 22.986], [3.773, 0.488, 18.596], [1.164, 4.849, 17.368], [6.032, 9.078, 19.905], [4.811, 0.166, 22.486], [10.032, 1.91, 24.456], [10.063, 0.156, 22.5], [10.162, 7.032, 20.448], [7.539, 2.082, 19.262], [5.869, 3.097, 18.382], [1.975, 7.265, 14.185], [5.875, 7.441, 14.887], [9.193, 0.496, 12.29], [8.023, 7.813, 15.281], [3.559, 7.33, 14.495], [8.56, 4.137, 15.085], [7.874, 0.481, 18.304], [5.444, 1.808, 14.196], [3.173, 0.99, 14.527], [5.343, 3.733, 17.108], [2.223, 8.786, 11.278], [0.907, 5.25, 20.152], [1.285, 7.249, 15.53], [1.524, 3.094, 13.707], [6.64, 4.428, 16.483], [8.254, 8.898, 13.564], [5.296, 7.907, 12.297], [7.97, 8.986, 18.796], [1.003, 4.46, 12.279], [4.304, 4.817, 17.324], [4.868, 2.567, 16.153]]}, "structure_after_r2SCAN": {"cell_angstrom": [10.5, 10.5, 30.0], "elements": "Si O O O O O Si O O O O O Si Si O Si O O O Si O O O Si O Si Si Si O O Si Si O Si Si Si O O O Si Si O Si O O Si O O O O O Si O Si O O O O Si O Si O Si O O O O O O O O O O O O O O O Hf Hf O O O O O Hf Hf Hf Hf O O O O O O O Hf O Hf Hf O Hf O Hf Hf O O O O O Hf O O O O O O Hf O O O Hf O O Hf Hf O Hf O O Hf O Hf Hf O Hf O O O O O O Hf Hf O P O O Lu O Lu O Lu O P Lu O O O O O O Lu Lu O O", "tags": "1101111100111111100001001000011101100010000010000010101010100010111001111112221212212121112122112122222122211121121221121211111222122122111222111111111111111111111111", "positions_angstrom": [[0.223, 0.572, 11.375], [5.521, 3.703, 11.246], [5.498, 1.942, 8.06], [8.355, 6.22, 13.918], [7.358, 5.333, 11.702], [4.237, 9.786, 10.974], [2.504, 5.684, 9.804], [2.036, 2.25, 16.955], [8.62, 5.064, 6.96], [3.021, 6.167, 8.266], [3.757, 2.481, 12.6], [9.826, 6.377, 11.5], [5.672, 9.101, 11.119], [7.993, 10.281, 12.811], [5.088, 5.543, 13.133], [10.121, 6.253, 9.9], [6.673, 3.552, 13.683], [2.45, 4.68, 6.057], [6.457, 4.384, 8.289], [3.416, 8.642, 6.521], [3.221, 0.674, 7.7], [8.68, 5.966, 9.238], [1.993, 8.897, 7.317], [6.089, 3.212, 7.238], [3.138, 3.644, 19.07], [8.752, 9.887, 7.582], [2.376, 6.126, 6.751], [6.188, 8.374, 8.072], [5.011, 3.895, 6.234], [3.858, 1.849, 10.174], [6.19, 4.524, 12.496], [4.045, 3.128, 11.139], [9.232, 0.253, 6.283], [8.728, 5.646, 12.493], [0.807, 3.403, 17.183], [0.744, 7.982, 7.844], [3.233, 3.182, 8.053], [9.786, 8.64, 7.755], [0.582, 7.472, 9.384], [7.53, 5.58, 8.076], [8.826, 3.444, 6.861], [0.48, 1.343, 7.9], [0.002, 1.269, 6.34], [3.533, 9.895, 5.491], [2.818, 6.89, 10.758], [3.462, 3.5, 6.453], [7.404, 2.807, 6.39], [4.726, 8.61, 7.454], [8.807, 0.345, 8.901], [3.287, 2.171, 5.546], [0.869, 5.126, 9.866], [3.953, 1.818, 8.602], [0.68, 9.893, 10.414], [2.821, 0.724, 6.094], [2.999, 4.3, 10.666], [9.991, 2.781, 5.934], [7.282, 0.839, 13.788], [9.069, 2.975, 8.403], [5.022, 7.096, 13.558], [6.768, 6.92, 7.654], [9.789, 1.638, 8.96], [0.836, 6.633, 6.913], [2.394, 1.767, 13.307], [7.237, 9.408, 7.408], [6.908, 10.04, 11.573], [10.431, 1.923, 10.431], [1.627, 0.762, 12.271], [3.229, 7.18, 5.84], [1.272, 0.677, 5.58], [9.491, 4.265, 12.918], [2.983, 9.44, 16.782], [6.126, 8.439, 9.679], [1.261, 7.609, 18.727], [9.042, 5.652, 20.851], [8.997, 2.296, 20.71], [10.151, 5.573, 24.392], [2.094, 5.579, 24.431], [7.662, 3.831, 22.623], [2.285, 1.867, 19.258], [0.946, 0.324, 24.012], [9.582, 8.616, 16.647], [10.188, 3.823, 22.434], [2.095, 9.073, 24.431], [8.971, 5.968, 16.343], [4.895, 5.585, 24.373], [2.574, 9.14, 18.805], [3.526, 9.078, 22.896], [10.057, 3.989, 20.338], [2.783, 5.452, 18.868], [9.138, 8.801, 20.583], [4.897, 2.084, 24.374], [9.195, 6.944, 18.641], [10.188, 7.325, 22.435], [4.937, 7.33, 22.414], [6.29, 1.769, 20.46], [6.522, 6.369, 19.453], [8.779, 5.581, 22.919], [5.224, 10.402, 15.887], [8.778, 2.081, 22.918], [0.946, 7.326, 24.013], [7.664, 7.333, 22.623], [6.187, 0.333, 24.006], [4.896, 9.082, 24.37], [3.501, 0.843, 16.506], [0.947, 3.825, 24.013], [2.408, 0.325, 22.613], [4.936, 3.828, 22.418], [3.712, 6.034, 20.53], [1.6, 8.41, 13.135], [4.169, 7.667, 18.298], [6.188, 3.832, 24.006], [1.722, 5.902, 13.39], [3.606, 9.085, 20.6], [7.336, 5.583, 24.436], [3.406, 1.686, 20.828], [2.41, 3.828, 22.616], [10.151, 9.081, 24.39], [7.698, 5.661, 18.101], [10.08, 3.273, 16.164], [2.098, 2.074, 24.431], [1.354, 10.574, 19.113], [6.188, 7.333, 24.003], [6.814, 8.136, 17.17], [0.513, 2.937, 18.778], [4.993, 8.474, 16.521], [10.591, 7.028, 17.046], [8.634, 4.095, 18.776], [3.527, 2.078, 22.899], [7.338, 2.084, 24.441], [7.66, 0.334, 22.624], [5.126, 7.462, 20.257], [7.336, 9.084, 24.437], [3.526, 5.58, 22.898], [5.004, 0.394, 20.375], [2.407, 7.328, 22.612], [8.778, 9.084, 22.917], [3.92, 0.669, 18.517], [1.258, 5.001, 17.296], [6.149, 9.257, 19.844], [4.935, 0.331, 22.418], [10.156, 2.075, 24.387], [10.186, 0.321, 22.432], [10.275, 7.185, 20.381], [7.652, 2.257, 19.216], [6.058, 3.439, 18.312], [1.97, 7.254, 14.033], [5.854, 7.545, 14.87], [9.388, 0.425, 12.229], [8.079, 7.896, 15.283], [3.54, 7.391, 14.255], [8.584, 4.238, 15.057], [7.956, 0.67, 18.224], [5.555, 1.709, 14.265], [3.22, 1.021, 14.465], [5.445, 3.954, 17.016], [2.347, 8.912, 11.21], [1.035, 5.406, 20.067], [1.34, 7.298, 15.406], [1.423, 2.968, 13.582], [6.721, 4.638, 16.346], [8.338, 8.92, 13.531], [5.439, 7.944, 12.27], [8.088, 9.171, 18.727], [0.958, 4.405, 12.226], [4.388, 5.022, 17.189], [4.982, 2.728, 16.141]]}, "run_times": ["melt and quench of 2 cells with the learned potential PET-MAD, 64 runs (166 atoms): 4,031 to 7,036 s each on 4 vCPUs (AMD EPYC).", "r²SCAN relaxation, 126 runs (166 atoms): 109 to 1,159 s each on 16 vCPUs (AMD EPYC, Intel Xeon).", "HSE06 single point, 4 runs (166 atoms): 487 to 1,197 s each on 16 vCPUs (AMD EPYC, Intel Xeon)."]}